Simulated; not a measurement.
{"formula": "Ba(C2H2O4)(C2O4)·2H2O", "space_group": "C2/c", "property": "effective masses", "method": {"name": "r²SCAN+rVV10 without spin–orbit coupling or phonons, as the bare bands' conductivity masses, averaged over each edge's carriers at 300 K", "program": "The DFT code and BoltzTraP2 26.3.1"}, "notes": ["A carrier's mass is the harmonic mean over directions.", "The distance to the next band is the least at one k-point, among the states within 0.1 eV of the edge.", "Values are capped at 50 mₑ. A heavier mass is only rough, and the interpolation's noise can make it far too light.", "Coordinates of k are in the reciprocal axes of the conventional cell.", "The remaining notes are on the crystal's structure and ground state.", "The gap in r²SCAN+rVV10 is typically 20 to 30% too narrow, by our tests."], "caution": "Some of these results are doubtful; see the notes after them.", "values": {"electron_mass_mₑ": 12, "electron_masses_by_direction_mₑ": {"along b": 4.3, "at 3° from the normal to the ab plane": "over 50", "at 3° from a": "over 50"}, "electron_density_of_states_mass_mₑ": 16, "effective_density_of_conduction_states_at_300_K_per_cm3": 1.6e+21, "conduction_bottom_at": "zone-boundary point k = (0.5, 0.5, −0.5)", "distance_to_the_next_conduction_band_eV": 0.0, "hole_mass_mₑ": 16, "hole_masses_by_direction_mₑ": {"along b": 12, "at 11° from a": 14, "at 11° from the normal to the ab plane": 28}, "hole_density_of_states_mass_mₑ": 15, "effective_density_of_valence_states_at_300_K_per_cm3": 1.5e+21, "valence_top_at": "Γ", "distance_to_the_next_valence_band_eV": 0.0}, "structure": {"cell": {"a": 14.295, "b": 5.323, "c": 12.261, "beta": 116.15}, "sites": [["Ba", "4e", 0, 0.1613, 0.25], ["H", "8f", 0.1076, 0.0841, 0.0452], ["H", "8f", 0.1901, 0.2655, 0.8137], ["H", "8f", 0.2324, 0.0814, 0.7489], ["C", "8f", 0.0239, 0.3875, 0.9818], ["C", "8f", 0.2341, 0.1619, 0.5391], ["O", "8f", 0.0111, 0.3575, 0.8776], ["O", "8f", 0.0772, 0.2418, 0.0737], ["O", "8f", 0.1372, 0.1195, 0.4971], ["O", "8f", 0.1881, 0.0896, 0.7901], ["O", "8f", 0.197, 0.4233, 0.3646]], "relaxed_in": "r²SCAN+rVV10", "starting_structure": "a calculated one from the Materials Project"}, "ground_state": {"method": "r²SCAN+rVV10", "program": "dft", "energy_above_hull_meV_per_atom": 49, "magnetic_order": "none"}, "notes_on_the_results": {"notes": ["Electrons, whose edge lies at the zone-boundary point k = (0.5, 0.5, −0.5): 4.30 mₑ along b, 160 at 3° from the normal to the ab plane and 280 at 3° from a, with a harmonic mean of 12.4. Their density-of-states mass, with all bands and valleys, is 16.1 mₑ. At the edge's own wavevector, the next band lies 0.02 eV higher. Among the states within 0.1 eV of the edge, that vertical distance falls to zero."], "on_the_method": {"known_error": "We have no test on bands as narrow as its electrons' and holes', whose masses depend strongly on the functional, and whose real carriers often hop as small polarons."}}, "run_times": {"this_property": ["r²SCAN+rVV10 single point with band energies, 4 runs (42 atoms, 30 k-points): from 14 s (bands at 43 k-points) to 40 s (bands at 320 k-points) on 16 vCPUs (AMD EPYC), summing to 2.0 min.", "BoltzTraP2, band interpolation and Boltzmann transport (42 atoms, 8 bands, 283 irreducible k-points): 3 s on 4 vCPUs (Intel Xeon).", "Together these used 33 vCPU-minutes."]}}